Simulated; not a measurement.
{"material": "amorphous ZrSiO₄", "defect": "Fe in place of Si", "method": "These results are calculated by density functional theory, in the hybrid HSE06 unless a key names another functional. The film is modelled by 6 periodic cells, with no surface, which were chosen from 8 for a low energy, a wide gap and few dangling bonds. First the learned potential PET-MAD-S 1.6 quenched them from the melt at about 70 K/ps, with springs to keep hot anions from pairing. r²SCAN then aged each by keeping whichever of over 100 local disturbances lowered it, and r²SCAN+rVV10 relaxed it to zero stress. Plain r²SCAN then relaxed its atoms once more. Each site is a random Si atom of a cell. The film only relaxes about the defect, and isn't melted or annealed with it, so an impurity that was there during growth may be bonded otherwise. Our plane-wave PAW DFT code relaxed each charge at fixed volume and spin, first in r²SCAN (500 eV) from distorted starts and from the neighbouring charges' structures, and then in HSE06 (450 eV) from the best of those, at Γ. Spin–orbit coupling and zero-point motion are left out. Charged cells have Kumagai and Oba's correction, and vertical levels that of Gake et al., both in our own code, with the film's dielectric constants from perturbation theory in r²SCAN, at Γ in one to three of its cells.", "known_error": "In our tests, mostly on vacancies, H and main-group guests in oxides and nitrides, a site's thermodynamic level in HSE06 moved by 0.05 eV in VASP at the same structures (root mean square), by 0.2 in a cell four times as large, and by 0.2 with 60% more starts, which moved a mean of six sites by 0.1. Most hardly moved, and a few by 1 eV or more. Those starts moved HSE06's vertical levels by 0.4 eV, and formation energies in both HSE06 and r²SCAN by 0.2, apart from two sites in Si₃N₄. Where we compared them, HSE06's gaps of such cells lay from about 1.5 eV under measured ones (SiO₂ and AlN) to about 1 over (Nb₂O₅), so whether a level near an edge is in a real film's gap isn't settled.", "check_against_measurements": "In HSE06, eleven vertical levels in amorphous oxides were 0.9 eV from measured absorption, photoemission and detrapping energies (root mean square), which misses our bar of 0.6, though an absorption also has the attraction that these leave out. The error in a change was 1.2 eV, against 2.1 for predicting none. HSE06's thermodynamic levels in two silicate glasses failed against redox potentials in melts: under 80% of pairs were in order, and changes were worse than predicting none. A melt compensates each charge and these cells don't, and the errors follow the defect's charge, by about 1 eV for each unit.", "definitions": "A level is the Fermi level at which two relaxed charges are equal in energy, whatever barrier lies between them. A vertical level keeps the atoms of its first charge, and has no attraction between electron and hole. Each method's edges are its own highest filled and lowest empty levels of the same cell with nothing added. They can be tail states, and they and the film's own traps can lie on the miscoordinated atoms that a fast quench leaves. U is the level at which a charge gains an electron less that at which it loses one. It is given only at sites where every carrier is on or beside the defect, and the spin on the Fe changes in both steps with no bond between anions made or broken, so its mean needn't be the difference of the mean levels. A carrier counts as spread if under about half of it lies in a sphere of 15 atoms' volume. So small a cell can't hold a shallow, hydrogen-like state. A state with no unpaired electron is spin-restricted. Each method has its own state of each charge, which is the lowest that it found, except that one with a spread carrier has to be 0.7 eV lower to count, and one with a carrier trapped elsewhere 0.5 eV. Charges that weren't tried can be lower, as the film itself can trap further carriers. A bond is any contact within 0.45 Å of the covalent radii's sum that no third atom bridges at over 80°. Formation energies have the Fermi level at the method's own valence edge, and exchange atoms with bcc Fe and Si. They leave out what the glass itself gained, where undoing the defect shows a gain. If the Fe held all the change, its formal valence would be the charge plus 4. An atom's spin or share is that in its Voronoi cell.", "charges_tried": ["+1", "0", "−1", "−2", "−3"], "site": "1 of 6", "place_angstrom": [10.12, 5.56, 3.99], "bonds_of_the_Si_that_was_there_in_r2scan": "O at 1.61, O at 1.63, O at 1.63, O at 1.63 Å", "the_host_cells_atoms_by_number_of_bonds_in_r2scan": {"O": {"2": 33, "3": 36, "4": 3}, "Si": {"4": 18}, "Zr": {"5": 2, "6": 8, "7": 8}}, "structure_before_relaxing_made_from_the_r2scan_host": {"lattice_angstrom": [[11.084, 0.265, -0.068], [0.266, 10.973, -0.042], [-0.077, -0.032, 11.637]], "positions_angstrom": {"O1": [9.82, 7.13, 3.69], "O2": [6.81, 10.39, -0.11], "O3": [0.65, 6.3, 7.88], "O4": [3.04, 5.74, 3.39], "O5": [5.1, 5.88, 1.93], "O6": [3.77, 9.4, 2.96], "O7": [9.84, 10.8, 1.28], "O8": [6.15, 8.23, 4.03], "O9": [10.54, 1.87, 10.4], "O10": [9.14, 4.56, 3.2], "O11": [3.61, 0.54, 6.44], "O12": [2.41, 5.33, 5.92], "O13": [9.44, 2.36, 5.81], "O14": [3.63, 9.75, 8.67], "O15": [0.62, 1.64, 1.38], "O16": [1.26, 1.11, 7.42], "O17": [5.19, 9.36, 6.3], "O18": [3.4, 1.99, 8.78], "O19": [8.19, 1.02, 10.53], "O20": [6.31, 7.93, 1.06], "O21": [9.7, 0.48, 8.25], "O22": [0.41, 2.14, 4.1], "O23": [9.75, 4.09, 0.67], "O24": [5.47, 8.5, 10.26], "O25": [9.22, 1.44, 3.34], "O26": [6.6, 11.03, 8.93], "O27": [5.15, 2.72, 3.49], "O28": [2.81, 7.47, 1.52], "O29": [5.91, 5.91, 10.99], "O30": [4.7, 3.52, 0.77], "O31": [2.58, 11.62, 3.25], "O32": [2.23, 10.15, 1.15], "O33": [3.21, 5.61, 11.14], "O34": [-0.2, 10.83, 5.17], "O35": [10.44, 7.26, 10.0], "O36": [5.66, 1.77, 10.92], "O37": [8.77, 8.61, 8.5], "O38": [7.02, 0.33, 2.56], "O39": [8.23, 7.01, 6.43], "O40": [6.8, 1.05, 5.56], "O41": [7.72, 5.67, 1.35], "O42": [0.64, 8.27, 0.5], "O43": [2.64, 7.86, 10.18], "O44": [11.5, 5.07, 9.98], "O45": [0.98, 8.96, 3.02], "O46": [5.12, 11.03, 4.19], "O47": [3.79, 7.74, 5.06], "O48": [10.28, 8.83, 6.35], "O49": [7.5, 3.05, 1.66], "O50": [4.28, 0.6, 1.42], "O51": [0.59, 4.91, 3.74], "O52": [8.47, 2.7, 8.61], "O53": [1.67, 10.47, 10.31], "O54": [1.19, 5.09, 0.95], "O55": [7.66, 9.38, 6.22], "O56": [7.71, 4.5, 6.45], "O57": [4.53, 4.56, 9.02], "O58": [5.95, 7.52, 7.99], "O59": [5.62, 3.04, 6.74], "O60": [8.12, 8.2, 10.94], "O61": [3.11, 2.89, 6.31], "O62": [2.38, 3.17, 2.58], "O63": [5.27, 5.6, 5.72], "O64": [3.52, 6.6, 7.83], "O65": [8.94, 9.84, 3.62], "O66": [9.41, 5.48, 8.22], "O67": [10.05, 5.34, 5.6], "O68": [1.21, 8.91, 8.28], "O69": [1.12, 7.1, 4.92], "O70": [1.86, 9.39, 5.95], "O71": [2.33, 3.05, 11.3], "O72": [10.15, 9.88, 10.37], "Si73": [9.38, 8.56, 10.0], "Si74": [1.81, 5.68, 4.46], "Si75": [3.42, 10.78, 2.12], "Si76": [9.24, 1.53, 9.41], "Si77": [8.89, 5.51, 6.68], "Si78": [2.78, 1.64, 7.34], "Si79": [8.79, 8.51, 6.91], "Si80": [6.32, 6.26, 0.89], "Si81": [6.64, 0.58, 10.47], "Si82": [10.74, 6.03, 8.91], "Si83": [1.71, 8.65, 1.64], "Si84": [10.19, 1.62, 4.61], "Si85": [8.52, 4.29, 1.71], "Si86": [2.29, 9.29, 9.44], "Si87": [1.38, 1.95, 2.82], "Si88": [8.92, 11.12, 2.53], "Si89": [6.65, 8.75, 11.36], "Zr90": [0.4, 3.31, -0.05], "Zr91": [5.95, 7.39, 5.97], "Zr92": [6.93, 10.21, 4.43], "Zr93": [1.34, 6.52, 11.27], "Zr94": [3.6, 9.84, 5.12], "Zr95": [5.77, 2.05, 1.76], "Zr96": [4.45, 6.58, 9.76], "Zr97": [10.69, 8.82, 4.27], "Zr98": [4.88, 1.88, 5.24], "Zr99": [4.35, 7.42, 3.09], "Zr100": [1.96, 7.36, 6.81], "Zr101": [3.2, 4.63, 1.51], "Zr102": [4.08, 3.05, 10.37], "Zr103": [0.37, 10.51, 7.14], "Zr104": [11.0, 0.06, 11.61], "Zr105": [4.13, 4.61, 6.97], "Zr106": [7.69, 2.56, 6.78], "Zr107": [5.52, 9.49, 8.31], "Fe108": [10.12, 5.56, 3.99]}}, "gap_in_hse06_ev": 5.65, "gap_in_r2scan_ev": 4.43, "levels": [{"charges": "+1/0", "above_valence_edge_in_hse06_ev": 1.1, "below_conduction_edge_in_hse06_ev": 4.55, "above_valence_edge_in_r2scan_ev": 0.95}, {"charges": "0/−1", "above_valence_edge_in_hse06_ev": 1.72, "below_conduction_edge_in_hse06_ev": 3.93, "above_valence_edge_in_r2scan_ev": 1.54}, {"charges": "−1/−2", "above_valence_edge_in_hse06_ev": 3.41, "below_conduction_edge_in_hse06_ev": 2.25, "above_valence_edge_in_r2scan_ev": 2.74}, {"charges": "−2/−3", "above_valence_edge_in_hse06_ev": 5.42, "below_conduction_edge_in_hse06_ev": 0.24, "above_valence_edge_in_r2scan_ev": 4.39}], "vertical_levels": [{"from_charge": "+1", "to_charge": "0", "above_valence_edge_in_hse06_ev": 2.41, "below_conduction_edge_in_hse06_ev": 3.24}, {"from_charge": "0", "to_charge": "+1", "above_valence_edge_in_hse06_ev": 0.0, "below_conduction_edge_in_hse06_ev": 5.65, "notes_on_hse06": ["Here it lies within the valence band."]}, {"from_charge": "0", "to_charge": "−1", "above_valence_edge_in_hse06_ev": 3.29, "below_conduction_edge_in_hse06_ev": 2.36}, {"from_charge": "−1", "to_charge": "0", "above_valence_edge_in_hse06_ev": 0.53, "below_conduction_edge_in_hse06_ev": 5.12}, {"from_charge": "−2", "to_charge": "−1", "above_valence_edge_in_hse06_ev": 2.14, "below_conduction_edge_in_hse06_ev": 3.51}, {"from_charge": "−3", "to_charge": "−2", "above_valence_edge_in_hse06_ev": 3.62, "below_conduction_edge_in_hse06_ev": 2.03}], "u_by_charge_in_hse06_ev": {"0": 0.62, "−1": 1.68, "−2": 2.01}, "gained_by_the_glass_itself_in_r2scan_ev": 0.02, "states_in_hse06": [{"charge": "+1", "unpaired_electrons": 3, "carriers": "on or beside the defect", "lowest_of_the_charges_tried_at_fermi_levels": "below 1.10 eV", "formation_energy_in_r2scan_ev": 5.15, "correction_included_in_hse06_ev": 0.18, "bonds_of_the_added_Fe": "O at 1.64, O at 1.71, O at 1.71, O at 1.74 Å", "atoms_with_most_spin": [{"atom": "Fe108", "spin": 2.64}, {"atom": "O10", "spin": 0.16, "from_the_added_atom_angstrom": 1.7, "bonds": "Si at 1.67, Fe at 1.71 Å"}, {"atom": "O67", "spin": 0.11, "from_the_added_atom_angstrom": 1.7, "bonds": "Si at 1.63, Fe at 1.74 Å"}], "other_minima": [{"uncorrected_energy_over_this_in_hse06_ev": 0.31, "unpaired_electrons": 1}], "unpaired_electrons_tried_in_either_method": [1, 3, 5], "starts": {"HSE06": 6, "r²SCAN": 19}, "largest_force_ev_per_angstrom": 0.013, "relaxed_positions_of_atoms_that_moved_over_0.15_angstrom": {"O3": [0.7, 6.4, 7.99], "O8": [6.05, 8.2, 4.23], "O10": [9.09, 4.45, 3.08], "O14": [3.85, 10.01, 9.02], "O17": [4.75, 9.15, 6.63], "O18": [3.34, 2.53, 8.43], "O27": [5.18, 2.56, 3.39], "O33": [3.28, 5.44, 11.01], "O37": [8.62, 8.66, 8.6], "O38": [7.07, 0.18, 2.58], "O42": [0.75, 8.07, 0.38], "O43": [2.78, 7.82, 10.09], "O45": [0.89, 8.71, 2.92], "O46": [5.15, 10.87, 4.33], "O47": [3.66, 7.67, 5.08], "O48": [10.1, 8.97, 6.44], "O49": [7.44, 3.0, 1.5], "O50": [4.29, 0.45, 1.44], "O55": [7.39, 9.43, 6.41], "O57": [4.74, 4.64, 8.97], "O58": [5.98, 7.46, 8.14], "O60": [8.16, 8.27, 11.1], "O61": [3.14, 2.85, 5.95], "O64": [3.65, 6.58, 7.7], "O67": [10.15, 5.51, 5.74], "O68": [1.55, 9.05, 8.15], "O70": [1.64, 9.33, 5.72], "O71": [2.25, 2.9, 11.03], "Si78": [2.74, 1.77, 7.14], "Si79": [8.63, 8.58, 6.99], "Si83": [1.72, 8.5, 1.57], "Si85": [8.47, 4.22, 1.55], "Si86": [2.47, 9.34, 9.49], "Zr91": [5.63, 7.31, 6.14], "Zr93": [1.44, 6.43, 11.08], "Zr95": [5.73, 1.96, 1.63], "Zr96": [4.63, 6.6, 9.68], "Zr97": [10.9, 8.99, 4.44], "Zr102": [4.03, 3.23, 10.34], "Zr105": [4.11, 4.44, 7.0], "Zr107": [5.63, 9.5, 8.42]}}, {"charge": "0", "unpaired_electrons": 4, "carriers": "on or beside the defect", "lowest_of_the_charges_tried_at_fermi_levels": "above 1.10 eV and below 1.72 eV", "formation_energy_in_r2scan_ev": 6.1, "bonds_of_the_added_Fe": "O at 1.72, O at 1.78, O at 1.81, O at 1.82 Å", "atoms_with_most_spin": [{"atom": "Fe108", "spin": 3.63}, {"atom": "O10", "spin": 0.18, "from_the_added_atom_angstrom": 1.8, "bonds": "Si at 1.63, Fe at 1.78 Å"}, {"atom": "O1", "spin": -0.16, "from_the_added_atom_angstrom": 1.7, "bonds": "Fe at 1.72, Zr at 2.10 Å"}, {"atom": "O51", "spin": 0.15, "from_the_added_atom_angstrom": 1.8, "bonds": "Si at 1.60, Fe at 1.81 Å"}], "unpaired_electrons_tried_in_either_method": [0, 2, 4], "starts": {"HSE06": 1, "r²SCAN": 13}, "largest_force_ev_per_angstrom": 0.034, "relaxed_positions_of_atoms_that_moved_over_0.15_angstrom": {"O1": [9.79, 7.31, 3.77], "O3": [0.69, 6.37, 8.01], "O8": [6.09, 8.21, 4.21], "O10": [8.93, 4.38, 3.19], "O14": [3.81, 9.99, 8.98], "O17": [4.82, 9.18, 6.59], "O18": [3.33, 2.54, 8.42], "O27": [5.17, 2.59, 3.39], "O33": [3.26, 5.44, 10.99], "O37": [8.64, 8.67, 8.58], "O42": [0.75, 8.05, 0.41], "O45": [0.95, 8.77, 2.93], "O46": [5.15, 10.88, 4.32], "O48": [10.13, 8.97, 6.44], "O49": [7.42, 2.98, 1.45], "O54": [1.29, 5.06, 0.83], "O55": [7.43, 9.45, 6.39], "O57": [4.73, 4.64, 8.97], "O58": [5.95, 7.47, 8.14], "O61": [3.13, 2.86, 5.94], "O67": [10.07, 5.48, 5.73], "O68": [1.5, 9.02, 8.16], "O70": [1.67, 9.34, 5.75], "O71": [2.22, 2.88, 11.0], "Si78": [2.73, 1.77, 7.13], "Si79": [8.65, 8.59, 6.98], "Si83": [1.74, 8.5, 1.58], "Si86": [2.43, 9.33, 9.48], "Zr91": [5.7, 7.33, 6.12], "Zr93": [1.42, 6.42, 11.07], "Zr95": [5.71, 1.98, 1.63], "Zr96": [4.61, 6.59, 9.67], "Zr97": [10.89, 8.97, 4.42], "Zr102": [4.0, 3.24, 10.35], "Zr105": [4.1, 4.46, 6.99]}}, {"charge": "−1", "unpaired_electrons": 5, "carriers": "on or beside the defect", "lowest_of_the_charges_tried_at_fermi_levels": "above 1.72 eV and below 3.41 eV", "formation_energy_in_r2scan_ev": 7.65, "correction_included_in_hse06_ev": 0.12, "bonds_of_the_added_Fe": "O at 1.82, O at 1.85, O at 1.86, O at 1.87 Å", "atoms_with_most_spin": [{"atom": "Fe108", "spin": 4.22}, {"atom": "O10", "spin": 0.19, "from_the_added_atom_angstrom": 1.8, "bonds": "Si at 1.60, Fe at 1.82 Å"}, {"atom": "O51", "spin": 0.17, "from_the_added_atom_angstrom": 1.9, "bonds": "Si at 1.57, Fe at 1.85 Å"}, {"atom": "O67", "spin": 0.16, "from_the_added_atom_angstrom": 1.9, "bonds": "Si at 1.57, Fe at 1.86 Å"}], "unpaired_electrons_tried_in_either_method": [1, 3, 5], "starts": {"HSE06": 1, "r²SCAN": 16}, "largest_force_ev_per_angstrom": 0.027, "relaxed_positions_of_atoms_that_moved_over_0.15_angstrom": {"O1": [9.73, 7.24, 3.63], "O4": [3.16, 5.72, 3.53], "O10": [8.91, 4.29, 3.13], "O18": [3.35, 2.55, 8.42], "O33": [3.23, 5.46, 11.03], "O36": [5.52, 1.82, 10.83], "O42": [0.69, 8.06, 0.5], "O49": [7.39, 2.98, 1.35], "O51": [0.77, 4.82, 3.71], "O57": [4.71, 4.67, 8.99], "O61": [3.14, 2.88, 5.94], "O66": [9.28, 5.52, 8.33], "O67": [10.15, 5.39, 5.81], "O71": [2.2, 2.86, 10.97], "Si78": [2.77, 1.77, 7.13], "Si85": [8.44, 4.19, 1.6], "Zr101": [3.21, 4.73, 1.62], "Zr102": [3.98, 3.26, 10.36]}}, {"charge": "−2", "unpaired_electrons": 4, "carriers": "on or beside the defect", "lowest_of_the_charges_tried_at_fermi_levels": "above 3.41 eV and below 5.42 eV", "formation_energy_in_r2scan_ev": 10.39, "correction_included_in_hse06_ev": 0.24, "bonds_of_the_added_Fe": "O at 1.85, O at 1.92, O at 1.99 Å", "atoms_with_most_spin": [{"atom": "Fe108", "spin": 3.67}, {"atom": "O10", "spin": 0.12, "from_the_added_atom_angstrom": 1.9, "bonds": "Si at 1.60, Fe at 1.85 Å"}], "unpaired_electrons_tried_in_either_method": [0, 2, 4], "starts": {"HSE06": 1, "r²SCAN": 20}, "largest_force_ev_per_angstrom": 0.018, "relaxed_positions_of_atoms_that_moved_over_0.15_angstrom": {"O1": [9.14, 7.19, 4.36], "O2": [6.36, 10.3, -0.46], "O3": [1.01, 6.52, 8.4], "O4": [3.64, 5.31, 3.95], "O5": [5.01, 5.8, 1.82], "O6": [3.9, 9.18, 2.96], "O8": [6.35, 8.24, 4.03], "O9": [10.23, 1.93, 10.57], "O10": [8.49, 4.32, 3.12], "O11": [3.63, 0.78, 6.14], "O12": [2.28, 5.61, 6.2], "O14": [3.93, 9.96, 9.09], "O15": [0.78, 1.64, 1.48], "O16": [1.35, 1.44, 7.18], "O17": [5.41, 9.71, 6.0], "O18": [3.55, 2.36, 8.41], "O19": [7.89, 0.83, 10.25], "O20": [6.12, 7.81, 0.73], "O21": [9.91, 0.66, 8.34], "O22": [0.31, 1.93, 4.13], "O23": [9.73, 4.02, 0.82], "O24": [5.86, 8.1, 9.77], "O25": [9.03, 1.41, 3.37], "O26": [6.36, 10.91, 8.55], "O27": [5.11, 2.75, 3.03], "O28": [2.63, 7.17, 1.93], "O29": [5.67, 5.66, 10.84], "O30": [4.33, 3.22, 0.63], "O31": [2.44, 11.2, 3.32], "O32": [1.93, 9.71, 1.38], "O33": [3.18, 5.13, 10.33], "O34": [-0.4, 10.79, 5.29], "O35": [10.03, 7.34, 9.84], "O36": [5.39, 1.67, 10.66], "O37": [8.62, 9.15, 8.68], "O38": [6.95, 0.31, 2.28], "O39": [9.11, 7.05, 7.05], "O41": [7.57, 5.54, 1.04], "O42": [0.6, 7.58, 0.6], "O43": [2.87, 7.85, 10.43], "O44": [11.55, 5.43, 10.59], "O45": [0.44, 8.52, 3.14], "O46": [5.16, 11.11, 3.94], "O47": [3.52, 7.86, 5.12], "O48": [10.55, 9.13, 6.82], "O49": [7.27, 2.9, 1.14], "O50": [3.95, 0.37, 1.32], "O51": [0.65, 5.14, 3.82], "O52": [8.25, 2.62, 8.47], "O53": [1.87, 10.47, 10.64], "O54": [1.89, 4.56, 1.11], "O55": [8.23, 9.17, 5.92], "O56": [8.16, 4.86, 6.45], "O57": [4.71, 5.11, 7.99], "O58": [6.54, 7.62, 7.21], "O59": [5.82, 3.48, 5.95], "O60": [8.16, 8.51, 11.15], "O61": [3.3, 3.12, 5.92], "O62": [2.52, 2.75, 3.18], "O63": [5.68, 6.02, 5.02], "O64": [3.83, 7.67, 7.82], "O65": [8.79, 9.87, 3.49], "O66": [9.97, 5.1, 8.55], "O67": [10.81, 5.13, 6.13], "O68": [1.51, 9.21, 8.47], "O69": [0.64, 7.22, 5.44], "O70": [1.98, 9.66, 6.06], "O71": [1.84, 2.56, 10.69], "O72": [10.37, 9.88, 10.5], "Si73": [9.35, 8.75, 10.11], "Si74": [0.89, 5.6, 5.32], "Si75": [3.27, 10.39, 2.09], "Si76": [9.07, 1.56, 9.4], "Si77": [9.54, 5.46, 7.04], "Si78": [2.87, 1.95, 7.02], "Si79": [9.07, 8.68, 7.24], "Si80": [6.14, 6.15, 0.68], "Si81": [6.31, 0.46, 10.08], "Si82": [10.96, 6.18, 9.27], "Si83": [1.36, 8.22, 1.87], "Si84": [10.03, 1.53, 4.62], "Si85": [8.25, 4.12, 1.54], "Si86": [2.58, 9.36, 9.72], "Si87": [1.4, 1.66, 3.0], "Si89": [6.56, 8.67, 11.12], "Zr90": [0.44, 3.38, 0.16], "Zr91": [7.29, 7.04, 5.54], "Zr93": [1.98, 6.28, 11.66], "Zr94": [3.66, 9.92, 4.99], "Zr95": [5.64, 1.73, 1.27], "Zr96": [4.47, 6.43, 9.4], "Zr97": [10.27, 8.84, 4.6], "Zr98": [4.93, 1.96, 4.9], "Zr99": [4.51, 7.14, 3.55], "Zr100": [1.99, 7.73, 6.98], "Zr101": [3.6, 4.14, 2.33], "Zr102": [3.62, 3.07, 10.29], "Zr103": [0.57, 10.72, 7.23], "Zr104": [11.04, 0.25, 11.61], "Zr105": [4.27, 4.96, 6.08], "Zr106": [7.65, 2.81, 6.57], "Zr107": [5.43, 9.21, 7.96], "Fe108": [9.83, 5.54, 3.5]}}, {"charge": "−3", "unpaired_electrons": 3, "carriers": "on or beside the defect", "lowest_of_the_charges_tried_at_fermi_levels": "above 5.42 eV", "formation_energy_in_r2scan_ev": 14.78, "correction_included_in_hse06_ev": 0.65, "bonds_of_the_added_Fe": "O at 1.81, O at 1.84, Zr at 3.12 Å", "atoms_with_most_spin": [{"atom": "Fe108", "spin": 3.3}, {"atom": "Zr90", "spin": -0.34, "from_the_added_atom_angstrom": 3.1, "bonds": "O at 1.98, O at 2.06, O at 2.17, O at 2.18, O at 2.29, O at 2.53, Fe at 3.12 Å"}], "other_minima": [{"uncorrected_energy_over_this_in_hse06_ev": -0.24, "unpaired_electrons": 5, "carriers": "some trapped elsewhere in the film"}], "unpaired_electrons_tried_in_either_method": [1, 3, 5], "starts": {"HSE06": 2, "r²SCAN": 26}, "largest_force_ev_per_angstrom": 0.034, "relaxed_positions_of_atoms_that_moved_over_0.15_angstrom": {"O1": [9.11, 7.27, 4.46], "O2": [6.35, 10.32, -0.43], "O3": [0.99, 6.59, 8.42], "O4": [3.71, 5.33, 4.0], "O5": [4.97, 5.86, 1.84], "O6": [3.91, 9.2, 2.99], "O8": [6.35, 8.29, 4.05], "O9": [10.23, 1.84, 10.55], "O10": [8.87, 4.12, 2.83], "O11": [3.63, 0.82, 6.17], "O12": [2.32, 5.64, 6.3], "O14": [3.94, 9.99, 9.1], "O15": [0.73, 1.55, 1.49], "O16": [1.34, 1.47, 7.18], "O17": [5.42, 9.75, 6.03], "O18": [3.49, 2.4, 8.45], "O19": [7.87, 0.84, 10.27], "O20": [6.11, 7.85, 0.77], "O21": [9.86, 0.64, 8.31], "O22": [0.3, 1.99, 4.12], "O23": [9.49, 4.08, 0.27], "O24": [5.87, 8.12, 9.8], "O25": [9.06, 1.38, 3.39], "O26": [6.36, 10.93, 8.57], "O27": [5.12, 2.79, 3.08], "O28": [2.63, 7.19, 1.95], "O29": [5.7, 5.7, 10.88], "O30": [4.32, 3.27, 0.69], "O31": [2.41, 11.19, 3.35], "O32": [1.94, 9.71, 1.39], "O33": [3.21, 5.14, 10.3], "O34": [-0.36, 10.82, 5.32], "O35": [9.95, 7.27, 9.87], "O36": [5.35, 1.68, 10.69], "O37": [8.64, 9.15, 8.71], "O38": [6.94, 0.35, 2.31], "O39": [9.13, 7.07, 7.09], "O41": [7.53, 5.59, 1.19], "O42": [0.62, 7.58, 0.59], "O43": [2.91, 7.88, 10.45], "O44": [11.59, 5.46, 10.6], "O45": [0.41, 8.52, 3.11], "O46": [5.17, 11.15, 3.98], "O47": [3.55, 7.88, 5.15], "O48": [10.59, 9.12, 6.82], "O49": [7.21, 2.94, 1.1], "O50": [3.93, 0.39, 1.36], "O51": [1.06, 5.04, 3.87], "O52": [8.26, 2.63, 8.48], "O53": [1.89, 10.5, 10.66], "O54": [1.96, 4.65, 1.12], "O55": [8.22, 9.24, 5.99], "O56": [8.19, 4.88, 6.45], "O57": [4.81, 5.15, 8.0], "O58": [6.56, 7.64, 7.24], "O59": [5.84, 3.51, 5.98], "O60": [8.16, 8.53, 11.19], "O61": [3.31, 3.16, 5.94], "O62": [2.53, 2.71, 3.11], "O63": [5.74, 6.04, 5.02], "O64": [3.83, 7.69, 7.85], "O65": [8.77, 9.88, 3.5], "O66": [10.06, 5.08, 8.48], "O67": [10.8, 5.18, 6.01], "O68": [1.53, 9.25, 8.49], "O69": [0.71, 7.22, 5.4], "O70": [2.01, 9.68, 6.09], "O71": [1.8, 2.6, 10.81], "O72": [10.42, 9.82, 10.51], "Si73": [9.35, 8.72, 10.13], "Si74": [0.99, 5.62, 5.33], "Si75": [3.26, 10.4, 2.11], "Si76": [9.06, 1.54, 9.41], "Si77": [9.58, 5.49, 6.99], "Si78": [2.86, 1.99, 7.03], "Si79": [9.09, 8.71, 7.26], "Si80": [6.12, 6.19, 0.73], "Si81": [6.29, 0.48, 10.11], "Si82": [10.96, 6.18, 9.28], "Si83": [1.36, 8.22, 1.87], "Si84": [10.04, 1.54, 4.63], "Si85": [8.27, 4.14, 1.35], "Si86": [2.6, 9.39, 9.74], "Si87": [1.38, 1.64, 2.98], "Si88": [8.82, 11.13, 2.42], "Si89": [6.56, 8.7, 11.15], "Zr90": [0.35, 3.46, 0.28], "Zr91": [7.33, 7.08, 5.55], "Zr93": [2.01, 6.31, 11.65], "Zr94": [3.68, 9.95, 5.01], "Zr95": [5.61, 1.77, 1.31], "Zr96": [4.52, 6.44, 9.41], "Zr97": [10.25, 8.79, 4.59], "Zr98": [4.94, 2.0, 4.92], "Zr99": [4.54, 7.17, 3.58], "Zr100": [2.0, 7.76, 7.0], "Zr101": [3.56, 4.2, 2.37], "Zr102": [3.56, 3.07, 10.36], "Zr103": [0.57, 10.73, 7.24], "Zr104": [11.04, 0.26, 11.6], "Zr105": [4.32, 5.0, 6.1], "Zr106": [7.67, 2.84, 6.6], "Zr107": [5.46, 9.22, 7.97], "Fe108": [10.61, 4.52, 3.12]}}]}